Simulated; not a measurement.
{"formula": "Li2CdSiO4", "space_group": "Pmn2_1", "property": "electric field gradients and quadrupole couplings", "method": {"name": "r²SCAN", "program": "dft", "known_error": "In our tests on 74 crystals, 83 quadrupole couplings of various elements lay typically 10% from the measured ones, and within 25% four times in five, though small ones can be far off."}, "notes": ["The gradients are for atoms at rest. Vzz is the tensor's principal value of largest size. A coupling is the size of eQVzz/h, for the isotope's tabulated quadrupole moment Q (Stone, IAEA, INDC(NDS)-0833, 2021). A site's number counts its element's sites in the structure's order.", "The remaining notes are on the crystal's structure and ground state.", "The gap in r²SCAN is typically 20 to 30% too narrow, by our tests."], "caution": "Some of these results are doubtful; see the notes after them.", "values": {"sites": {"Li": {"Vzz_1e21_V_per_m2": 0.032, "asymmetry": 0.04, "Vzz_axis": "at 71° to its shortest bond (to O)", "isotope": "7Li", "quadrupole_coupling_size_MHz": 0.03, "highest_NQR_line_MHz": 0.015}, "Cd": {"Vzz_1e21_V_per_m2": -7.61, "asymmetry": 0.47}, "Si": {"Vzz_1e21_V_per_m2": -0.34, "asymmetry": 0.91}, "O1": {"Vzz_1e21_V_per_m2": -4.47, "asymmetry": 0.93, "isotope": "17O", "quadrupole_coupling_size_MHz": 2.77, "highest_NQR_line_MHz": 0.74}, "O2": {"Vzz_1e21_V_per_m2": 4.22, "asymmetry": 0.86, "isotope": "17O", "quadrupole_coupling_size_MHz": 2.61, "highest_NQR_line_MHz": 0.706}, "O3": {"Vzz_1e21_V_per_m2": 5.15, "asymmetry": 0.8, "isotope": "17O", "quadrupole_coupling_size_MHz": 3.19, "highest_NQR_line_MHz": 0.871}}}, "structure": {"cell": {"a": 6.505, "b": 5.323, "c": 5.043}, "sites": [["Li", "4b", 0.2495, 0.1703, 0], ["Cd", "2a", 0, 0.3226, 0.4962], ["Si", "2a", 0, 0.6871, 0.0071], ["O", "2a", 0, 0.3854, 0.9329], ["O", "2a", 0, 0.7112, 0.3305], ["O", "4b", 0.2024, 0.8272, 0.8831]], "relaxed_in": "r²SCAN", "starting_structure": "a calculated one from the Materials Cloud three-dimensional crystals database, as copied in the data set Massive Atomic Diversity"}, "ground_state": {"method": "r²SCAN", "program": "dft", "energy_above_hull_meV_per_atom": 0, "magnetic_order": "none"}, "notes_on_the_results": {"notes": ["Among the atoms of Li, Vzz lies along 4 different directions.", "Where the asymmetry is near 1, Vzz's sign and axis say little."]}, "run_times": {"this_property": ["r²SCAN single point with electric field gradients (16 atoms, 200 k-points): 13 s on 4 vCPUs (AMD EPYC)."]}}